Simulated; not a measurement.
{"formula": "NH4Eu(SO4)2", "space_group": "P2_1/c", "property": "band gap and magnetic moments under pressure", "method": {"name": "r²SCAN+rVV10, from cells of slightly less and more volume with the shape and atoms relaxed, at 0 K", "program": "dft", "known_error": "In our tests of r²SCAN on nine mostly stiff crystals without moments, the gap's dE/d ln V was on average 1.0 eV from the measured one and its dE/dP 7 meV per GPa, though a soft crystal's error per GPa can be many times that, and those tests say nothing of a magnet's slopes."}, "notes": ["Its molecules, chains or layers are only weakly bound to one another, so the modulus, and any slope per GPa, is rough.", "The remaining notes are on the crystal's structure and ground state.", "r²SCAN puts Eu's filled 4f levels too high, which narrows the gap of a compound of divalent Eu or closes it, and its volume can be 5% too small. It also binds trivalent Eu too weakly, by about 0.6 eV for each Eu atom beyond its usual error, in our test against measurement.", "Beside the open 4f shell of trivalent Ce, Eu or Yb, the gap in r²SCAN+rVV10 usually opens at the 4f levels, and was 4 to 8 times too narrow in our tests on five oxides.", "r²SCAN+rVV10 can choose the wrong magnetic order, or give one to a crystal that really has none."], "caution": "Some of these results are doubtful; see the notes after them.", "structure": {"cell": {"a": 8.694, "b": 7.09, "c": 10.661, "beta": 91.76}, "sites": [["N", "4e", 0.0695, 0.1483, 0.3408], ["H", "4e", 0.0174, 0.6018, 0.1047], ["H", "4e", 0.0322, 0.138, 0.2487], ["H", "4e", 0.0927, 0.2133, 0.8631], ["H", "4e", 0.1653, 0.0667, 0.3549], ["Eu", "4e", 0.4458, 0.6719, 0.6519], ["S", "4e", 0.2317, 0.6655, 0.4165], ["S", "4e", 0.3212, 0.1681, 0.6117], ["O", "4e", 0.1031, 0.5467, 0.3777], ["O", "4e", 0.1556, 0.1537, 0.6067], ["O", "4e", 0.2078, 0.7383, 0.0382], ["O", "4e", 0.2658, 0.6918, 0.8195], ["O", "4e", 0.3716, 0.1619, 0.188], ["O", "4e", 0.3728, 0.549, 0.4449], ["O", "4e", 0.3857, 0.1697, 0.4857], ["O", "4e", 0.3968, 0.01, 0.6854]], "relaxed_in": "r²SCAN+rVV10", "starting_structure": "a measured one from the Crystallography Open Database"}, "values": {"gap_slope_with_pressure_meV_per_GPa": 23.6, "gap_slope_with_log_volume_eV": -1.07, "least_direct_gap_slope_with_log_volume_eV": -1.1, "log_moment_slope_with_log_volume": 0.11, "hydrostatic_bulk_modulus_GPa": 45.6}, "ground_state": {"method": "r²SCAN+rVV10", "program": "dft", "energy_above_hull_meV_per_atom": 0, "band_gap_eV": 0.54, "magnetic_order": "ferromagnetic", "kind_of_order_is_decided_in_this_method": false}, "notes_on_the_results": {"notes": ["With 2% less and more volume (steps of 0.02 in ln V), and the shape and atoms relaxed, in the same magnetic order, the pressure changes by +0.97 and −0.85 GPa, which is a bulk modulus of 45.6 GPa. Each 1% of volume changes a by 0.64%, b by 0.20% and c by 0.16%, and the angles too.", "The r²SCAN+rVV10 gap changes by +22 meV when squeezed and by −21 meV when stretched, so dE/d ln V is −1.07 eV and dE/dP is 23.6 meV per GPa.", "The least direct gap changes by +22 meV when squeezed and by −22 meV when stretched, so its dE/d ln V is −1.10 eV and its dE/dP is 24.1 meV per GPa.", "The integral of the spin density's size, which is 0.40 μB per atom, changes by −0.22% when squeezed and by +0.22% when stretched, so d ln m/d ln V is 0.11. The net moment doesn't change.", "Its elastic constants didn't settle whether the structure is mechanically stable, and these results are for it with its symmetry kept.", "The remaining notes are on the crystal's structure and ground state.", "Its Eu has a moment of about 6 μB, which marks it as trivalent, or nearly so. The real trivalent ion has no moment in its ground state, since its orbital moment, which is left out here, cancels its spin. r²SCAN+rVV10 also puts its one empty majority-spin 4f level at or just above the Fermi level, which closes any real gap or makes it far too narrow.", "The magnetic order is undecided, since the lowest states are too close to rank with confidence."]}, "run_times": {"this_property": ["r²SCAN+rVV10 relaxation in a fixed cell, 7 runs (64 atoms, 72 k-points, spin-polarised): from 50 s (1 step) to 6.4 min (8 steps) on 16 vCPUs, summing to 21 min.", "r²SCAN+rVV10 single point with band energies, 3 runs (64 atoms, 72 k-points, spin-polarised): from 59 s (bands at 29 k-points) to 82 s (bands at 41 k-points) on 16 vCPUs, summing to 3.7 min.", "Together these used 6.7 vCPU-hours."]}}